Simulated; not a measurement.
{"formula": "CdCoCl4", "space_group": "C2/m", "property": "electric field gradients and quadrupole couplings", "method": {"name": "r²SCAN+U+rVV10 (U = 2.3 eV on Co)", "program": "dft", "known_error": "In our tests on 74 crystals, none a known magnet or with a U, 83 quadrupole couplings lay typically 10% from the measured ones, but small ones can be far off, and in four salts with nearly degenerate d orbitals Fe's Mössbauer splittings were mostly 1.6 to 3 times too large."}, "notes": ["The gradients are for atoms at rest. Vzz is the tensor's principal value of largest size. A coupling is the size of eQVzz/h, for the isotope's tabulated quadrupole moment Q (Stone, IAEA, INDC(NDS)-0833, 2021). A site's number counts its element's sites in the structure's order.", "The gradients are those of the magnetic state, whose order, uneven filling of the orbitals or slight distortion can give a site a gradient or an asymmetry that the structure's symmetry forbids. Where it makes a site's atoms differ, the largest is given. An NQR line leaves out the hyperfine field of that order, which would split it.", "The remaining notes are on the crystal's structure and ground state.", "In our tests on five chlorides and bromides, the gap in r²SCAN with a U was up to 1.5 eV too narrow.", "r²SCAN+U+rVV10 can choose the wrong magnetic order, or give one to a crystal that really has none."], "caution": "Some of these results are doubtful; see the notes after them.", "values": {"sites": {"Cd": {"Vzz_1e21_V_per_m2": 2.96, "asymmetry": 0.8}, "Co": {"Vzz_1e21_V_per_m2": 8.69, "asymmetry": 0.1, "isotope": "59Co", "quadrupole_coupling_size_MHz": 88.3, "highest_NQR_line_MHz": 18.9}, "Cl1": {"Vzz_1e21_V_per_m2": -3.38, "asymmetry": 0.67, "Vzz_axis": "at 60° to its shortest bond (to Co)", "isotope": "35Cl", "quadrupole_coupling_size_MHz": 6.67, "highest_NQR_line_MHz": 3.57}, "Cl2": {"Vzz_1e21_V_per_m2": 2.87, "asymmetry": 0.59, "Vzz_axis": "along c", "isotope": "35Cl", "quadrupole_coupling_size_MHz": 5.67, "highest_NQR_line_MHz": 2.99}}}, "structure": {"cell": {"a": 13.16, "b": 3.682, "c": 6.455, "beta": 118.89}, "sites": [["Cd", "2a", 0, 0, 0], ["Co", "2d", 0, 0.5, 0.5], ["Cl", "4i", 0.1176, 0, 0.7665], ["Cl", "4i", 0.3788, 0, 0.6934]], "relaxed_in": "r²SCAN+U+rVV10 (U = 2.3 eV on Co)", "starting_structure": "a calculated one from the Alexandria database"}, "ground_state": {"method": "r²SCAN+U+rVV10", "program": "dft", "energy_above_hull_meV_per_atom": 16, "magnetic_order": "antiferromagnetic"}, "notes_on_the_results": {"notes": ["By Löwdin's projections, Cl1's p orbital along the axis of Vzz holds 1.90 electrons, and the two across it 1.86 each on average; Cl2's p orbital along the axis of Vzz holds 1.85 electrons, and the two across it 1.89 each on average. These counts move charge from anions to cations, so they compare only between sites with like neighbours, and to about 0.03 electron. In our tests an imbalance of under 0.2 electron followed the gradient poorly.", "Where the asymmetry is near 1, Vzz's sign and axis say little.", "The remaining notes are on the crystal's structure and ground state.", "The electrons with a U may settle in several states, and this is the lowest that a search found in this cell."]}, "run_times": {"this_property": ["r²SCAN+U+rVV10 single point with electric field gradients (12 atoms, 180 k-points, spin-polarised): 29 s on 16 vCPUs (Intel Xeon).", "r²SCAN+U+rVV10 single point (12 atoms, 180 k-points, spin-polarised): 31 s on 16 vCPUs (Intel Xeon).", "Together these used 16 vCPU-minutes."]}}